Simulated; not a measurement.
{"formula": "Zr9Pt11", "space_group": "I4/m", "property": "surface energy and work function", "of": {"face": "(1 0 1)", "terminations": ["ZrPt, with Pt at 0.42 Å beneath it as cut", "ZrPt, with Zr at 0.33 Å beneath it as cut"]}, "method": {"name": "r²SCAN on a slab", "program": "dft", "known_error": "In our r²SCAN tests, work functions were 0.2 eV too low on average and up to 0.7 (37 faces of 16 crystals), and five elements' mean surface energies within 21% of measurement; compounds' are untested."}, "notes": ["The surface stress is rough: in our test on one face of a metal, it went from 0.8 to 1.9 N/m with the mesh and the thickness.", "The slab's two sides differ, so its energy and stress are their means, and any pair of numbers is in the order of the terminations.", "The slab is bare and stoichiometric. A learned potential (PET-OMat) chose its cut and starting positions, from which r²SCAN relaxed it, with its middle held. A reconstruction may have been missed, and no other thickness was tried.", "The values leave out spin–orbit coupling."], "caution": "Some of these results are doubtful; see the notes after them.", "structure": {"cell": {"a": 10.433, "c": 6.813}, "sites": [["Zr", "2a", 0, 0, 0], ["Zr", "8h", 0.0951, 0.3076, 0], ["Zr", "8h", 0.2492, 0.5819, 0], ["Pt", "2b", 0, 0, 0.5], ["Pt", "4d", 0, 0.5, 0.25], ["Pt", "16i", 0.115, 0.7708, 0.2086]], "relaxed_in": "r²SCAN", "starting_structure": "a calculated one from the Materials Project", "slab": {"atoms": 40, "thickness_A": 11.4, "surface_cell": {"a": 8.13, "b": 8.13, "gamma": 79.9}}}, "values": {"mean_surface_energy_J_per_m2": 1.69, "work_function_eV": [3.97, 3.67], "mean_tensile_surface_stress_averaged_over_directions_N_per_m": 1.9, "outer_atoms_move_out_from_slab_middle_A": [{"Pt": -0.1, "Zr": -0.06}, {"Pt": -0.37, "Zr": -0.28}]}, "ground_state": {"method": "r²SCAN", "program": "dft", "energy_above_hull_meV_per_atom": 98, "magnetic_order": "none"}, "notes_on_the_results": {"notes": ["Relaxing forms new Zr–Pt bonds of 2.59 Å in place of severed ones.", "Relaxed in the learned potential, the crystal itself gains a little by distorting, which may have lowered this surface energy by up to 0.15 J/m².", "The cut breaks 29.2 Zr–Pt (2.74 to 3.41 Å), 10.8 Pt–Pt (2.84 to 3.41 Å) and 10.8 Zr–Zr (3.28 to 3.46 Å) bonds per nm², for the two new faces together.", "Another cut of this face gives 1.68 J/m², as the mean of its two sides.", "Another cut of this face gives 1.68 J/m²."]}, "run_times": {"this_property": ["The learned potential PET-OMat, first guess at the structure, which DFT may not use (20 atoms): 10 s on 4 vCPUs (AMD EPYC).", "The learned potential PET-OMat, screening and relaxations of candidate slabs, 4 runs (at most 112 atoms): from 1.9 min (1 face) to 9.2 min (14 faces) on 16 vCPUs (AMD EPYC), summing to 17 min.", "r²SCAN relaxation in a fixed cell, 7 runs (cell with vacuum): from 9.5 min (40 atoms, 24 k-points, 5 steps) to 3.5 h (80 atoms, 15 k-points, 12 steps) on 16 vCPUs, summing to 6.9 h.", "r²SCAN single point, 4 runs: from 4.2 min (40 atoms, 336 k-points) to 13 min (80 atoms, 28 k-points, cell with vacuum) on 32 vCPUs, summing to 29 min.", "r²SCAN single point, 7 runs: from 2.8 min (20 atoms, 700 k-points) to 6.9 min (40 atoms, 49 k-points, cell with vacuum) on 16 vCPUs, summing to 27 min.", "Together these used 138 vCPU-hours.", "These runs were for 7 cuts of its faces together."]}}